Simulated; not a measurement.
{"material": "amorphous Sc₀.₈Hf₀.₂O₁.₆ on 4H-SiC", "family": "amorphous insulators on GaN and silicon carbide", "design": {"channel": "4H-SiC", "host": "Sc", "guest": "Hf", "share": 0.2, "nitrogen": 0}, "what": "one periodic stack of amorphous Sc₀.₈Hf₀.₂O₁.₆ and 4H-SiC(0001), with two interfaces", "formula": "Hf8Sc32C120H24O76Si120", "method": "Quenched from the melt with the learned potential PET-MAD, and partly relaxed in r²SCAN with the channel's inner planes held. The barriers use this stack's line-up, HSE06 edges for the channel, and dielectric-dependent PBE0 edges for the vibrating glass. The channel is two mirrored halves, whose backs are capped with hydrogen and face each other across a gap.", "check_against_measurements": {"summary": "Barriers for holes were compared with 18 photoemission values from three groups, mostly of simple oxides on GaN. A change of insulator within one group's values was 0.63 eV off, against 1.03 eV for predicting no change, but among the metal oxides alone it was hardly better than predicting no change. Barriers for electrons failed the same check (1.6 eV off, no better than no change), and oxynitrides, the interface's own dipole and the other properties are unchecked.", "properties": {"barrier for holes": {"bar": "missed, with an error in a change of 0.63 eV, where 0.5 was allowed and predicting no change gives 1.03", "least_change_taken_as_resolved": "0.65 eV"}}, "failed": {"barrier for electrons": "an error in a change of 1.63 eV, against a bar of 0.50 and 1.60 for predicting no change"}}, "known_limit": "Against 12 measured cases on GaN and SiC, ten of this method's conduction edges were within about 0.8 eV, as often high as low. MgO's was about 3 eV too low, and that of an oxide of Al and Ti 1.5 eV too high. So a change in the barrier for electrons between insulators was no better than predicting none.", "caveats": ["By our own rule, a cell is partly crystallised if its cations' strongest Bragg peak is over half a perfect crystal's. Glassy ones have 0.15 to 0.4 of it, and some lie between.", "The hybrid's gaps of these glasses can miss those of real films by about 2 eV either way. Silica's is 9.9 eV against a measured 8.9 (Afanas'ev and Stesmans, 2000), and MgO's barriers on GaN are 2.3 eV for holes and 0.1 for electrons, against a measured 1.2 and 2.8 (Supardan and colleagues, 2019)."], "quench_ps": 14.4, "partly_crystallised": false, "strongest_bragg_peak_of_the_cations": 0.293, "barriers_ev": {"electrons": 0.36, "holes": 2.477}, "r2scan_gap_at_one_k_point_ev": 2.566, "largest_force_left_ev_angstrom": 0.102, "structure_from_learned_potential": {"lattice_angstrom": [[9.228, 5.328, 0.0], [-9.228, 5.328, 0.0], [0.0, 0.0, 46.376]], "sites_fractional": [["Si", 0.9981, 0.498, 0.5904], ["Si", 0.1653, 0.8303, 0.5922], ["Si", 0.0022, 0.001, 0.5906], ["Si", 0.164, 0.3339, 0.5909], ["Si", 0.3386, 0.673, 0.5919], ["Si", 0.3326, 0.1682, 0.591], ["Si", 0.4962, 0.5029, 0.5912], ["Si", 0.6703, 0.8359, 0.5911], ["Si", 0.5057, 0.0024, 0.5918], ["Si", 0.6648, 0.3347, 0.5911], ["Si", 0.834, 0.665, 0.5915], ["Si", 0.8343, 0.1695, 0.5917], ["C", 0.1683, 0.6674, 0.578], ["C", 0.3349, 0.0002, 0.5791], ["C", 0.1675, 0.1681, 0.5774], ["C", 0.331, 0.5026, 0.5775], ["C", 0.5042, 0.8371, 0.5776], ["C", 0.4979, 0.3352, 0.5777], ["C", 0.6671, 0.6674, 0.5781], ["C", 0.8355, 0.002, 0.5777], ["C", 0.6668, 0.1685, 0.5776], ["C", 0.8316, 0.4995, 0.5771], ["C", 0.001, 0.8331, 0.5777], ["C", 0.9995, 0.3329, 0.5769], ["Si", 0.1671, 0.6668, 0.5371], ["Si", 0.3337, 0.9999, 0.5373], ["Si", 0.1669, 0.167, 0.5366], ["Si", 0.3326, 0.5006, 0.5368], ["Si", 0.5008, 0.8341, 0.5368], ["Si", 0.4995, 0.3336, 0.5368], ["Si", 0.6668, 0.6668, 0.537], ["Si", 0.8336, 0.0004, 0.5369], ["Si", 0.6666, 0.1669, 0.5369], ["Si", 0.8328, 0.4998, 0.5367], ["Si", 0.0002, 0.833, 0.5369], ["Si", 0.9998, 0.3331, 0.5366], ["C", 0.1667, 0.5, 0.5232], ["C", 0.3333, 0.8333, 0.5232], ["C", 0.1667, 1.0, 0.5232], ["C", 0.3333, 0.3333, 0.5232], ["C", 0.5, 0.6667, 0.5232], ["C", 0.5, 0.1667, 0.5232], ["C", 0.6667, 0.5, 0.5232], ["C", 0.8333, 0.8333, 0.5232], ["C", 0.6667, 1.0, 0.5232], ["C", 0.8333, 0.3333, 0.5232], ["C", 0.0, 0.6667, 0.5232], ["C", 0.0, 0.1667, 0.5232], ["Si", 0.1667, 0.5, 0.4823], ["Si", 0.3333, 0.8333, 0.4823], ["Si", 0.1667, 1.0, 0.4823], ["Si", 0.3333, 0.3333, 0.4823], ["Si", 0.5, 0.6667, 0.4823], ["Si", 0.5, 0.1667, 0.4823], ["Si", 0.6667, 0.5, 0.4823], ["Si", 0.8333, 0.8333, 0.4823], ["Si", 0.6667, 1.0, 0.4823], ["Si", 0.8333, 0.3333, 0.4823], ["Si", 0.0, 0.6667, 0.4823], ["Si", 0.0, 0.1667, 0.4823], ["C", 0.1667, 0.6667, 0.4687], ["C", 0.3333, 0.0, 0.4687], ["C", 0.1667, 0.1667, 0.4687], ["C", 0.3333, 0.5, 0.4687], ["C", 0.5, 0.8333, 0.4687], ["C", 0.5, 0.3333, 0.4687], ["C", 0.6667, 0.6667, 0.4687], ["C", 0.8333, 0.0, 0.4687], ["C", 0.6667, 0.1667, 0.4687], ["C", 0.8333, 0.5, 0.4687], ["C", 0.0, 0.8333, 0.4687], ["C", 0.0, 0.3333, 0.4687], ["Si", 0.1667, 0.6667, 0.428], ["Si", 0.3333, 0.0, 0.428], ["Si", 0.1667, 0.1667, 0.428], ["Si", 0.3333, 0.5, 0.428], ["Si", 0.5, 0.8333, 0.428], ["Si", 0.5, 0.3333, 0.428], ["Si", 0.6667, 0.6667, 0.428], ["Si", 0.8333, 0.0, 0.428], ["Si", 0.6667, 0.1667, 0.428], ["Si", 0.8333, 0.5, 0.428], ["Si", 0.0, 0.8333, 0.428], ["Si", 0.0, 0.3333, 0.428], ["C", 1.0, 0.5, 0.4146], ["C", 0.1667, 0.8333, 0.4146], ["C", 0.0, 0.0, 0.4146], ["C", 0.1667, 0.3333, 0.4146], ["C", 0.3333, 0.6667, 0.4146], ["C", 0.3333, 0.1667, 0.4146], ["C", 0.5, 0.5, 0.4146], ["C", 0.6667, 0.8333, 0.4146], ["C", 0.5, 1.0, 0.4146], ["C", 0.6667, 0.3333, 0.4146], ["C", 0.8333, 0.6667, 0.4146], ["C", 0.8333, 0.1667, 0.4146], ["Si", 1.0, 0.5, 0.3737], ["Si", 0.1667, 0.8333, 0.3737], ["Si", 0.0, 0.0, 0.3737], ["Si", 0.1667, 0.3333, 0.3737], ["Si", 0.3333, 0.6667, 0.3737], ["Si", 0.3333, 0.1667, 0.3737], ["Si", 0.5, 0.5, 0.3737], ["Si", 0.6667, 0.8333, 0.3737], ["Si", 0.5, 1.0, 0.3737], ["Si", 0.6667, 0.3333, 0.3737], ["Si", 0.8333, 0.6667, 0.3737], ["Si", 0.8333, 0.1667, 0.3737], ["C", 0.1667, 0.6667, 0.3601], ["C", 0.3333, 0.0, 0.3601], ["C", 0.1667, 0.1667, 0.3601], ["C", 0.3333, 0.5, 0.3601], ["C", 0.5, 0.8333, 0.3601], ["C", 0.5, 0.3333, 0.3601], ["C", 0.6667, 0.6667, 0.3601], ["C", 0.8333, 0.0, 0.3601], ["C", 0.6667, 0.1667, 0.3601], ["C", 0.8333, 0.5, 0.3601], ["C", 0.0, 0.8333, 0.3601], ["C", 0.0, 0.3333, 0.3601], ["H", 0.1667, 0.6667, 0.3371], ["H", 0.3333, 0.0, 0.3371], ["H", 0.1667, 0.1667, 0.3371], ["H", 0.3333, 0.5, 0.3371], ["H", 0.5, 0.8333, 0.3371], ["H", 0.5, 0.3333, 0.3371], ["H", 0.6667, 0.6667, 0.3371], ["H", 0.8333, 0.0, 0.3371], ["H", 0.6667, 0.1667, 0.3371], ["H", 0.8333, 0.5, 0.3371], ["H", 0.0, 0.8333, 0.3371], ["H", 0.0, 0.3333, 0.3371], ["Si", 0.0014, 0.5034, 0.9999], ["Si", 0.1671, 0.8368, 0.9979], ["Si", 0.0033, 0.0021, 0.9999], ["Si", 0.164, 0.3354, 0.0008], ["Si", 0.3352, 0.6726, 0.0001], ["Si", 0.3351, 0.1717, 0.9996], ["Si", 0.5007, 0.5057, 0.0008], ["Si", 0.6669, 0.8382, 0.0002], ["Si", 0.4997, 0.0051, 0.0003], ["Si", 0.6689, 0.3375, 0.9998], ["Si", 0.8331, 0.6692, 0.9995], ["Si", 0.8343, 0.1691, 0.9992], ["C", 0.1677, 0.6709, 0.0129], ["C", 0.3323, 0.0035, 0.013], ["C", 0.1683, 0.1699, 0.0137], ["C", 0.3321, 0.5036, 0.0137], ["C", 0.501, 0.8381, 0.0137], ["C", 0.5015, 0.3372, 0.0133], ["C", 0.6681, 0.6714, 0.0134], ["C", 0.8354, 0.0025, 0.0132], ["C", 0.6678, 0.1699, 0.0132], ["C", 0.8346, 0.5036, 0.0133], ["C", 0.0006, 0.8344, 0.0129], ["C", 0.9989, 0.3361, 0.0137], ["Si", 0.1668, 0.6676, 0.0539], ["Si", 0.3327, 0.0004, 0.0539], ["Si", 0.167, 0.167, 0.0543], ["Si", 0.3329, 0.5006, 0.0543], ["Si", 0.5002, 0.8342, 0.0543], ["Si", 0.5001, 0.3336, 0.0542], ["Si", 0.6673, 0.6677, 0.0542], ["Si", 0.8338, 0.0004, 0.054], ["Si", 0.667, 0.1673, 0.054], ["Si", 0.8336, 0.5006, 0.0541], ["Si", 0.0002, 0.8333, 0.0539], ["Si", 0.9996, 0.3337, 0.0543], ["C", 0.1667, 0.5, 0.0677], ["C", 0.3333, 0.8333, 0.0677], ["C", 0.1667, 1.0, 0.0677], ["C", 0.3333, 0.3333, 0.0677], ["C", 0.5, 0.6667, 0.0677], ["C", 0.5, 0.1667, 0.0677], ["C", 0.6667, 0.5, 0.0677], ["C", 0.8333, 0.8333, 0.0677], ["C", 0.6667, 1.0, 0.0677], ["C", 0.8333, 0.3333, 0.0677], ["C", 0.0, 0.6667, 0.0677], ["C", 0.0, 0.1667, 0.0677], ["Si", 0.1667, 0.5, 0.1086], ["Si", 0.3333, 0.8333, 0.1086], ["Si", 0.1667, 1.0, 0.1086], ["Si", 0.3333, 0.3333, 0.1086], ["Si", 0.5, 0.6667, 0.1086], ["Si", 0.5, 0.1667, 0.1086], ["Si", 0.6667, 0.5, 0.1086], ["Si", 0.8333, 0.8333, 0.1086], ["Si", 0.6667, 1.0, 0.1086], ["Si", 0.8333, 0.3333, 0.1086], ["Si", 0.0, 0.6667, 0.1086], ["Si", 0.0, 0.1667, 0.1086], ["C", 0.1667, 0.6667, 0.1222], ["C", 0.3333, 0.0, 0.1222], ["C", 0.1667, 0.1667, 0.1222], ["C", 0.3333, 0.5, 0.1222], ["C", 0.5, 0.8333, 0.1222], ["C", 0.5, 0.3333, 0.1222], ["C", 0.6667, 0.6667, 0.1222], ["C", 0.8333, 0.0, 0.1222], ["C", 0.6667, 0.1667, 0.1222], ["C", 0.8333, 0.5, 0.1222], ["C", 0.0, 0.8333, 0.1222], ["C", 0.0, 0.3333, 0.1222], ["Si", 0.1667, 0.6667, 0.1629], ["Si", 0.3333, 0.0, 0.1629], ["Si", 0.1667, 0.1667, 0.1629], ["Si", 0.3333, 0.5, 0.1629], ["Si", 0.5, 0.8333, 0.1629], ["Si", 0.5, 0.3333, 0.1629], ["Si", 0.6667, 0.6667, 0.1629], ["Si", 0.8333, 0.0, 0.1629], ["Si", 0.6667, 0.1667, 0.1629], ["Si", 0.8333, 0.5, 0.1629], ["Si", 0.0, 0.8333, 0.1629], ["Si", 0.0, 0.3333, 0.1629], ["C", 1.0, 0.5, 0.1763], ["C", 0.1667, 0.8333, 0.1763], ["C", 0.0, 0.0, 0.1763], ["C", 0.1667, 0.3333, 0.1763], ["C", 0.3333, 0.6667, 0.1763], ["C", 0.3333, 0.1667, 0.1763], ["C", 0.5, 0.5, 0.1763], ["C", 0.6667, 0.8333, 0.1763], ["C", 0.5, 1.0, 0.1763], ["C", 0.6667, 0.3333, 0.1763], ["C", 0.8333, 0.6667, 0.1763], ["C", 0.8333, 0.1667, 0.1763], ["Si", 1.0, 0.5, 0.2172], ["Si", 0.1667, 0.8333, 0.2172], ["Si", 0.0, 0.0, 0.2172], ["Si", 0.1667, 0.3333, 0.2172], ["Si", 0.3333, 0.6667, 0.2172], ["Si", 0.3333, 0.1667, 0.2172], ["Si", 0.5, 0.5, 0.2172], ["Si", 0.6667, 0.8333, 0.2172], ["Si", 0.5, 1.0, 0.2172], ["Si", 0.6667, 0.3333, 0.2172], ["Si", 0.8333, 0.6667, 0.2172], ["Si", 0.8333, 0.1667, 0.2172], ["C", 0.1667, 0.6667, 0.2308], ["C", 0.3333, 0.0, 0.2308], ["C", 0.1667, 0.1667, 0.2308], ["C", 0.3333, 0.5, 0.2308], ["C", 0.5, 0.8333, 0.2308], ["C", 0.5, 0.3333, 0.2308], ["C", 0.6667, 0.6667, 0.2308], ["C", 0.8333, 0.0, 0.2308], ["C", 0.6667, 0.1667, 0.2308], ["C", 0.8333, 0.5, 0.2308], ["C", 0.0, 0.8333, 0.2308], ["C", 0.0, 0.3333, 0.2308], ["H", 0.1667, 0.6667, 0.2538], ["H", 0.3333, 0.0, 0.2538], ["H", 0.1667, 0.1667, 0.2538], ["H", 0.3333, 0.5, 0.2538], ["H", 0.5, 0.8333, 0.2538], ["H", 0.5, 0.3333, 0.2538], ["H", 0.6667, 0.6667, 0.2538], ["H", 0.8333, 0.0, 0.2538], ["H", 0.6667, 0.1667, 0.2538], ["H", 0.8333, 0.5, 0.2538], ["H", 0.0, 0.8333, 0.2538], ["H", 0.0, 0.3333, 0.2538], ["O", 0.1732, 0.1867, 0.9175], ["Sc", 0.9742, 0.6913, 0.8781], ["Sc", 0.9462, 0.9702, 0.8733], ["O", 0.4038, 0.9067, 0.6833], ["Sc", 0.1754, 0.5933, 0.9332], ["O", 0.6751, 0.3414, 0.9644], ["O", 0.34, 0.1811, 0.9635], ["Sc", 0.8334, 0.025, 0.7112], ["O", 0.6798, 0.8419, 0.627], ["O", 0.9958, 0.0536, 0.6839], ["O", 0.357, 0.0684, 0.9105], ["O", 0.3118, 0.3491, 0.672], ["Hf", 0.4624, 0.7184, 0.7756], ["O", 0.1684, 0.8443, 0.9627], ["Sc", 0.2861, 0.0862, 0.8714], ["O", 0.302, 0.6809, 0.7446], ["O", 0.822, 0.1478, 0.7419], ["Sc", 0.7467, 0.76, 0.9335], ["O", 0.0663, 0.663, 0.8419], ["O", 0.9884, 0.4934, 0.6248], ["O", 0.8037, 0.3999, 0.7951], ["O", 0.6583, 0.839, 0.9645], ["Sc", 0.6486, 0.3058, 0.8253], ["Sc", 0.5326, 0.1847, 0.9345], ["O", 0.4969, 0.0083, 0.9649], ["O", 0.3039, 0.011, 0.7534], ["Sc", 0.3294, 0.9899, 0.649], ["Sc", 0.8959, 0.6056, 0.8124], ["O", 0.6504, 0.3304, 0.6263], ["O", 0.7408, 0.6534, 0.8003], ["O", 0.9552, 0.2324, 0.8986], ["Sc", 0.9711, 0.1363, 0.9383], ["O", 0.957, 0.7667, 0.677], ["O", 0.9161, 0.9107, 0.7347], ["O", 0.1586, 0.3294, 0.9654], ["O", 0.8425, 0.423, 0.6796], ["Sc", 0.9808, 0.6041, 0.657], ["O", 0.5434, 0.2211, 0.6785], ["O", 0.1399, 0.1451, 0.8589], ["O", 0.2706, 0.4772, 0.9128], ["O", 0.843, 0.6696, 0.6268], ["Hf", 0.3371, 0.365, 0.94], ["O", 0.014, 0.5832, 0.9099], ["O", 0.7688, 0.9594, 0.8527], ["O", 0.602, 0.7348, 0.7461], ["O", 0.8772, 0.9459, 0.9148], ["O", 0.5877, 0.1124, 0.7966], ["Sc", 0.8102, 0.734, 0.7597], ["Hf", 0.4062, 0.4225, 0.8298], ["O", 0.6693, 0.17, 0.8514], ["Sc", 0.4943, 0.3583, 0.6528], ["O", 0.828, 0.1744, 0.6263], ["Sc", 0.7345, 0.2343, 0.7636], ["Sc", 0.4114, 0.6497, 0.8822], ["O", 0.1603, 0.3286, 0.6264], ["O", 0.0037, 0.5088, 0.9644], ["O", 0.0976, 0.9026, 0.8909], ["Sc", 0.2689, 0.7912, 0.8334], ["Sc", 0.1537, 0.1678, 0.6557], ["O", 0.7841, 0.6249, 0.9064], ["Sc", 0.4281, 0.0873, 0.7103], ["Hf", 0.3881, 0.0755, 0.7926], ["O", 0.6988, 0.0595, 0.68], ["Sc", 0.6073, 0.6514, 0.7064], ["O", 0.6102, 0.5045, 0.6816], ["Sc", 0.8581, 0.8382, 0.6512], ["Hf", 0.5054, 0.857, 0.9361], ["O", 0.7125, 0.3377, 0.9069], ["Sc", 0.7092, 0.7583, 0.8318], ["Sc", 0.8427, 0.5074, 0.938], ["O", 0.7325, 0.5821, 0.7312], ["O", 0.4479, 0.2778, 0.8032], ["Sc", 0.0601, 0.9159, 0.7055], ["O", 0.1688, 0.8276, 0.6281], ["O", 0.4793, 0.5008, 0.6262], ["O", 0.6107, 0.0473, 0.9152], ["O", 0.3385, 0.8275, 0.7925], ["O", 0.0086, 0.0033, 0.6262], ["O", 0.0164, 0.0059, 0.9646], ["Sc", 0.7558, 0.1898, 0.8896], ["O", 0.5943, 0.2382, 0.7357], ["O", 0.5104, 0.9989, 0.6285], ["Sc", 0.616, 0.9788, 0.8325], ["O", 0.8893, 0.7882, 0.8508], ["O", 0.3415, 0.6875, 0.9646], ["O", 0.5705, 0.7349, 0.9119], ["O", 0.1515, 0.5678, 0.6743], ["O", 0.826, 0.6638, 0.9638], ["O", 0.152, 0.7856, 0.7169], ["Sc", 0.1511, 0.3055, 0.8835], ["Sc", 0.6932, 0.412, 0.7063], ["O", 0.4054, 0.5408, 0.7971], ["O", 0.3342, 0.7529, 0.9095], ["O", 0.4639, 0.297, 0.8579], ["O", 0.6239, 0.8486, 0.8022], ["O", 0.3065, 0.996, 0.8329], ["O", 0.3627, 0.6889, 0.627], ["O", 0.5579, 0.5816, 0.8563], ["O", 0.2528, 0.0529, 0.684], ["O", 0.7166, 0.8306, 0.6834], ["O", 0.8431, 0.1667, 0.9645], ["Hf", 0.5683, 0.8731, 0.66], ["O", 0.274, 0.4577, 0.8541], ["Sc", 0.7358, 0.2395, 0.6552], ["Sc", 0.1869, 0.7869, 0.7589], ["Sc", 0.1721, 0.989, 0.9339], ["O", 0.3275, 0.1638, 0.6277], ["O", 0.7683, 0.4832, 0.8505], ["O", 0.4418, 0.8026, 0.8518], ["Sc", 0.2931, 0.5073, 0.6518], ["Hf", 0.2784, 0.7081, 0.702], ["O", 0.4901, 0.3655, 0.9163], ["Hf", 0.6285, 0.4529, 0.8835], ["O", 0.4928, 0.5092, 0.9659], ["O", 0.4409, 0.6762, 0.684], ["O", 0.0004, 0.7268, 0.7772]]}, "structure_after_r2scan": {"lattice_angstrom": [[9.228, 5.328, 0.0], [-9.228, 5.328, 0.0], [0.0, 0.0, 46.376]], "sites_fractional": [["Si", 0.9989, 0.4968, 0.59], ["Si", 0.1651, 0.8287, 0.5919], ["Si", 0.0005, 0.9978, 0.5902], ["Si", 0.1624, 0.3302, 0.5905], ["Si", 0.3382, 0.6705, 0.592], ["Si", 0.3311, 0.1645, 0.5908], ["Si", 0.4955, 0.4998, 0.5912], ["Si", 0.6699, 0.8334, 0.5907], ["Si", 0.5052, 0.0001, 0.5916], ["Si", 0.6644, 0.3321, 0.5909], ["Si", 0.8334, 0.6625, 0.5912], ["Si", 0.8341, 0.1674, 0.5913], ["C", 0.1688, 0.6661, 0.578], ["C", 0.3347, 0.9982, 0.5789], ["C", 0.1665, 0.1651, 0.5773], ["C", 0.3304, 0.5001, 0.5777], ["C", 0.5035, 0.8347, 0.5777], ["C", 0.4973, 0.3326, 0.5779], ["C", 0.6662, 0.6648, 0.578], ["C", 0.8347, 1.0, 0.5775], ["C", 0.6664, 0.1664, 0.5775], ["C", 0.8314, 0.4973, 0.5771], ["C", 0.0003, 0.8308, 0.5776], ["C", 0.9991, 0.3312, 0.5767], ["Si", 0.1673, 0.6666, 0.537], ["Si", 0.3337, 0.9996, 0.5372], ["Si", 0.1667, 0.1665, 0.5366], ["Si", 0.3324, 0.5002, 0.5369], ["Si", 0.5006, 0.8337, 0.5368], ["Si", 0.4994, 0.3332, 0.5369], ["Si", 0.6665, 0.6662, 0.537], ["Si", 0.8335, 0.0, 0.5368], ["Si", 0.6665, 0.1665, 0.5368], ["Si", 0.8326, 0.4994, 0.5367], ["Si", 0.0001, 0.8325, 0.5368], ["Si", 0.9997, 0.3328, 0.5365], ["C", 0.1667, 0.5, 0.5232], ["C", 0.3333, 0.8333, 0.5232], ["C", 0.1667, 1.0, 0.5232], ["C", 0.3333, 0.3333, 0.5232], ["C", 0.5, 0.6667, 0.5232], ["C", 0.5, 0.1667, 0.5232], ["C", 0.6667, 0.5, 0.5232], ["C", 0.8333, 0.8333, 0.5232], ["C", 0.6667, 1.0, 0.5232], ["C", 0.8333, 0.3333, 0.5232], ["C", 0.0, 0.6667, 0.5232], ["C", 0.0, 0.1667, 0.5232], ["Si", 0.1667, 0.5, 0.4823], ["Si", 0.3333, 0.8333, 0.4823], ["Si", 0.1667, 1.0, 0.4823], ["Si", 0.3333, 0.3333, 0.4823], ["Si", 0.5, 0.6667, 0.4823], ["Si", 0.5, 0.1667, 0.4823], ["Si", 0.6667, 0.5, 0.4823], ["Si", 0.8333, 0.8333, 0.4823], ["Si", 0.6667, 1.0, 0.4823], ["Si", 0.8333, 0.3333, 0.4823], ["Si", 0.0, 0.6667, 0.4823], ["Si", 0.0, 0.1667, 0.4823], ["C", 0.1667, 0.6667, 0.4687], ["C", 0.3333, 0.0, 0.4687], ["C", 0.1667, 0.1667, 0.4687], ["C", 0.3333, 0.5, 0.4687], ["C", 0.5, 0.8333, 0.4687], ["C", 0.5, 0.3333, 0.4687], ["C", 0.6667, 0.6667, 0.4687], ["C", 0.8333, 0.0, 0.4687], ["C", 0.6667, 0.1667, 0.4687], ["C", 0.8333, 0.5, 0.4687], ["C", 0.0, 0.8333, 0.4687], ["C", 0.0, 0.3333, 0.4687], ["Si", 0.1667, 0.6667, 0.428], ["Si", 0.3333, 0.0, 0.428], ["Si", 0.1667, 0.1667, 0.428], ["Si", 0.3333, 0.5, 0.428], ["Si", 0.5, 0.8333, 0.428], ["Si", 0.5, 0.3333, 0.428], ["Si", 0.6667, 0.6667, 0.428], ["Si", 0.8333, 0.0, 0.428], ["Si", 0.6667, 0.1667, 0.428], ["Si", 0.8333, 0.5, 0.428], ["Si", 0.0, 0.8333, 0.428], ["Si", 0.0, 0.3333, 0.428], ["C", 1.0, 0.5, 0.4146], ["C", 0.1667, 0.8333, 0.4146], ["C", 0.0, 0.0, 0.4146], ["C", 0.1667, 0.3333, 0.4146], ["C", 0.3333, 0.6667, 0.4146], ["C", 0.3333, 0.1667, 0.4146], ["C", 0.5, 0.5, 0.4146], ["C", 0.6667, 0.8333, 0.4146], ["C", 0.5, 1.0, 0.4146], ["C", 0.6667, 0.3333, 0.4146], ["C", 0.8333, 0.6667, 0.4146], ["C", 0.8333, 0.1667, 0.4146], ["Si", 1.0, 0.5, 0.3737], ["Si", 0.1667, 0.8333, 0.3737], ["Si", 0.0, 0.0, 0.3737], ["Si", 0.1667, 0.3333, 0.3737], ["Si", 0.3333, 0.6667, 0.3737], ["Si", 0.3333, 0.1667, 0.3737], ["Si", 0.5, 0.5, 0.3737], ["Si", 0.6667, 0.8333, 0.3737], ["Si", 0.5, 1.0, 0.3737], ["Si", 0.6667, 0.3333, 0.3737], ["Si", 0.8333, 0.6667, 0.3737], ["Si", 0.8333, 0.1667, 0.3737], ["C", 0.1667, 0.6667, 0.3601], ["C", 0.3333, 0.0, 0.3601], ["C", 0.1667, 0.1667, 0.3601], ["C", 0.3333, 0.5, 0.3601], ["C", 0.5, 0.8333, 0.3601], ["C", 0.5, 0.3333, 0.3601], ["C", 0.6667, 0.6667, 0.3601], ["C", 0.8333, 0.0, 0.3601], ["C", 0.6667, 0.1667, 0.3601], ["C", 0.8333, 0.5, 0.3601], ["C", 0.0, 0.8333, 0.3601], ["C", 0.0, 0.3333, 0.3601], ["H", 0.1667, 0.6667, 0.3371], ["H", 0.3333, 0.0, 0.3371], ["H", 0.1667, 0.1667, 0.3371], ["H", 0.3333, 0.5, 0.3371], ["H", 0.5, 0.8333, 0.3371], ["H", 0.5, 0.3333, 0.3371], ["H", 0.6667, 0.6667, 0.3371], ["H", 0.8333, 0.0, 0.3371], ["H", 0.6667, 0.1667, 0.3371], ["H", 0.8333, 0.5, 0.3371], ["H", 0.0, 0.8333, 0.3371], ["H", 0.0, 0.3333, 0.3371], ["Si", 0.0003, 0.5002, 0.0003], ["Si", 0.1658, 0.8334, 0.9983], ["Si", 0.0019, 0.9986, 0.0002], ["Si", 0.1626, 0.3322, 0.0007], ["Si", 0.3334, 0.6685, 0.0002], ["Si", 0.334, 0.1678, 1.0], ["Si", 0.4993, 0.5018, 0.0005], ["Si", 0.6659, 0.8346, 0.0], ["Si", 0.4984, 0.0009, 0.0003], ["Si", 0.6672, 0.3336, 1.0], ["Si", 0.8323, 0.6656, 0.9996], ["Si", 0.8333, 0.1661, 0.9991], ["C", 0.1667, 0.6679, 0.013], ["C", 0.3318, 0.0004, 0.0131], ["C", 0.1672, 0.1671, 0.0135], ["C", 0.3313, 0.5003, 0.0135], ["C", 0.4999, 0.8346, 0.0135], ["C", 0.5005, 0.3344, 0.0133], ["C", 0.6668, 0.668, 0.0131], ["C", 0.8341, 0.9996, 0.013], ["C", 0.6666, 0.1665, 0.0131], ["C", 0.8333, 0.5002, 0.0133], ["C", 0.9994, 0.8314, 0.0131], ["C", 0.998, 0.3331, 0.0137], ["Si", 0.1666, 0.6671, 0.054], ["Si", 0.3327, 1.0, 0.054], ["Si", 0.1669, 0.1666, 0.0543], ["Si", 0.3326, 0.5, 0.0542], ["Si", 0.5, 0.8336, 0.0543], ["Si", 0.5, 0.3332, 0.0542], ["Si", 0.667, 0.6671, 0.0541], ["Si", 0.8334, 0.9998, 0.054], ["Si", 0.6668, 0.1666, 0.054], ["Si", 0.8333, 0.5, 0.0541], ["Si", 0.9999, 0.8327, 0.0539], ["Si", 0.9994, 0.3332, 0.0543], ["C", 0.1667, 0.5, 0.0677], ["C", 0.3333, 0.8333, 0.0677], ["C", 0.1667, 1.0, 0.0677], ["C", 0.3333, 0.3333, 0.0677], ["C", 0.5, 0.6667, 0.0677], ["C", 0.5, 0.1667, 0.0677], ["C", 0.6667, 0.5, 0.0677], ["C", 0.8333, 0.8333, 0.0677], ["C", 0.6667, 1.0, 0.0677], ["C", 0.8333, 0.3333, 0.0677], ["C", 0.0, 0.6667, 0.0677], ["C", 0.0, 0.1667, 0.0677], ["Si", 0.1667, 0.5, 0.1086], ["Si", 0.3333, 0.8333, 0.1086], ["Si", 0.1667, 1.0, 0.1086], ["Si", 0.3333, 0.3333, 0.1086], ["Si", 0.5, 0.6667, 0.1086], ["Si", 0.5, 0.1667, 0.1086], ["Si", 0.6667, 0.5, 0.1086], ["Si", 0.8333, 0.8333, 0.1086], ["Si", 0.6667, 1.0, 0.1086], ["Si", 0.8333, 0.3333, 0.1086], ["Si", 0.0, 0.6667, 0.1086], ["Si", 0.0, 0.1667, 0.1086], ["C", 0.1667, 0.6667, 0.1222], ["C", 0.3333, 0.0, 0.1222], ["C", 0.1667, 0.1667, 0.1222], ["C", 0.3333, 0.5, 0.1222], ["C", 0.5, 0.8333, 0.1222], ["C", 0.5, 0.3333, 0.1222], ["C", 0.6667, 0.6667, 0.1222], ["C", 0.8333, 0.0, 0.1222], ["C", 0.6667, 0.1667, 0.1222], ["C", 0.8333, 0.5, 0.1222], ["C", 0.0, 0.8333, 0.1222], ["C", 0.0, 0.3333, 0.1222], ["Si", 0.1667, 0.6667, 0.1629], ["Si", 0.3333, 0.0, 0.1629], ["Si", 0.1667, 0.1667, 0.1629], ["Si", 0.3333, 0.5, 0.1629], ["Si", 0.5, 0.8333, 0.1629], ["Si", 0.5, 0.3333, 0.1629], ["Si", 0.6667, 0.6667, 0.1629], ["Si", 0.8333, 0.0, 0.1629], ["Si", 0.6667, 0.1667, 0.1629], ["Si", 0.8333, 0.5, 0.1629], ["Si", 0.0, 0.8333, 0.1629], ["Si", 0.0, 0.3333, 0.1629], ["C", 1.0, 0.5, 0.1763], ["C", 0.1667, 0.8333, 0.1763], ["C", 0.0, 0.0, 0.1763], ["C", 0.1667, 0.3333, 0.1763], ["C", 0.3333, 0.6667, 0.1763], ["C", 0.3333, 0.1667, 0.1763], ["C", 0.5, 0.5, 0.1763], ["C", 0.6667, 0.8333, 0.1763], ["C", 0.5, 1.0, 0.1763], ["C", 0.6667, 0.3333, 0.1763], ["C", 0.8333, 0.6667, 0.1763], ["C", 0.8333, 0.1667, 0.1763], ["Si", 1.0, 0.5, 0.2172], ["Si", 0.1667, 0.8333, 0.2172], ["Si", 0.0, 0.0, 0.2172], ["Si", 0.1667, 0.3333, 0.2172], ["Si", 0.3333, 0.6667, 0.2172], ["Si", 0.3333, 0.1667, 0.2172], ["Si", 0.5, 0.5, 0.2172], ["Si", 0.6667, 0.8333, 0.2172], ["Si", 0.5, 1.0, 0.2172], ["Si", 0.6667, 0.3333, 0.2172], ["Si", 0.8333, 0.6667, 0.2172], ["Si", 0.8333, 0.1667, 0.2172], ["C", 0.1667, 0.6667, 0.2308], ["C", 0.3333, 0.0, 0.2308], ["C", 0.1667, 0.1667, 0.2308], ["C", 0.3333, 0.5, 0.2308], ["C", 0.5, 0.8333, 0.2308], ["C", 0.5, 0.3333, 0.2308], ["C", 0.6667, 0.6667, 0.2308], ["C", 0.8333, 0.0, 0.2308], ["C", 0.6667, 0.1667, 0.2308], ["C", 0.8333, 0.5, 0.2308], ["C", 0.0, 0.8333, 0.2308], ["C", 0.0, 0.3333, 0.2308], ["H", 0.1667, 0.6667, 0.2538], ["H", 0.3333, 0.0, 0.2538], ["H", 0.1667, 0.1667, 0.2538], ["H", 0.3333, 0.5, 0.2538], ["H", 0.5, 0.8333, 0.2538], ["H", 0.5, 0.3333, 0.2538], ["H", 0.6667, 0.6667, 0.2538], ["H", 0.8333, 0.0, 0.2538], ["H", 0.6667, 0.1667, 0.2538], ["H", 0.8333, 0.5, 0.2538], ["H", 0.0, 0.8333, 0.2538], ["H", 0.0, 0.3333, 0.2538], ["O", 0.1672, 0.1727, 0.918], ["Sc", 0.9732, 0.6747, 0.8785], ["Sc", 0.943, 0.9513, 0.8734], ["O", 0.3953, 0.8889, 0.6831], ["Sc", 0.171, 0.5747, 0.9337], ["O", 0.6712, 0.3345, 0.9644], ["O", 0.3381, 0.1742, 0.9636], ["Sc", 0.8233, 0.0049, 0.7103], ["O", 0.6783, 0.8359, 0.6267], ["O", 0.9861, 0.0332, 0.683], ["O", 0.3541, 0.0576, 0.9112], ["O", 0.305, 0.3371, 0.6717], ["Hf", 0.4543, 0.6952, 0.776], ["O", 0.1664, 0.8391, 0.9631], ["Sc", 0.2849, 0.0699, 0.8718], ["O", 0.2963, 0.6612, 0.7444], ["O", 0.8101, 0.1245, 0.7418], ["Sc", 0.7419, 0.7467, 0.9338], ["O", 0.0623, 0.6431, 0.8419], ["O", 0.9947, 0.4928, 0.6244], ["O", 0.7964, 0.3777, 0.7953], ["O", 0.6569, 0.8326, 0.9641], ["Sc", 0.6409, 0.2841, 0.8259], ["Sc", 0.5305, 0.1714, 0.9353], ["O", 0.4944, 0.9994, 0.9647], ["O", 0.2984, 0.9887, 0.7536], ["Sc", 0.3298, 0.9851, 0.6495], ["Sc", 0.89, 0.5833, 0.8127], ["O", 0.6479, 0.3237, 0.6262], ["O", 0.7334, 0.629, 0.8006], ["O", 0.9492, 0.2164, 0.8985], ["Sc", 0.9649, 0.1241, 0.9386], ["O", 0.9472, 0.7492, 0.6768], ["O", 0.9015, 0.8859, 0.7339], ["O", 0.1565, 0.3258, 0.965], ["O", 0.8302, 0.401, 0.6787], ["Sc", 0.9688, 0.5854, 0.6572], ["O", 0.5281, 0.1985, 0.6774], ["O", 0.1383, 0.1282, 0.8592], ["O", 0.2665, 0.462, 0.9127], ["O", 0.8399, 0.6633, 0.6264], ["Hf", 0.3337, 0.3516, 0.9406], ["O", 0.0087, 0.5627, 0.91], ["O", 0.7668, 0.9383, 0.852], ["O", 0.591, 0.7061, 0.7466], ["O", 0.8751, 0.9312, 0.9147], ["O", 0.5795, 0.091, 0.7965], ["Sc", 0.8009, 0.7096, 0.7597], ["Hf", 0.3983, 0.4013, 0.8305], ["O", 0.6674, 0.1502, 0.8512], ["Sc", 0.4894, 0.3471, 0.6517], ["O", 0.8282, 0.1699, 0.6259], ["Sc", 0.7258, 0.2137, 0.7637], ["Sc", 0.4071, 0.6324, 0.883], ["O", 0.1571, 0.3204, 0.626], ["O", 0.0017, 0.5034, 0.9647], ["O", 0.0953, 0.8866, 0.8911], ["Sc", 0.265, 0.7698, 0.8336], ["Sc", 0.1468, 0.1562, 0.6552], ["O", 0.7823, 0.6122, 0.9063], ["Sc", 0.4179, 0.0673, 0.7103], ["Hf", 0.38, 0.053, 0.793], ["O", 0.6892, 0.0396, 0.6795], ["Sc", 0.6006, 0.6327, 0.7062], ["O", 0.6014, 0.4843, 0.682], ["Sc", 0.8553, 0.8306, 0.651], ["Hf", 0.4995, 0.8437, 0.9363], ["O", 0.7063, 0.3239, 0.9074], ["Sc", 0.7043, 0.7371, 0.8319], ["Sc", 0.8394, 0.4969, 0.9387], ["O", 0.7286, 0.5606, 0.7308], ["O", 0.4357, 0.2536, 0.8033], ["Sc", 0.0507, 0.8958, 0.7054], ["O", 0.171, 0.8287, 0.6277], ["O", 0.4762, 0.4934, 0.6263], ["O", 0.6056, 0.0332, 0.9148], ["O", 0.3301, 0.8045, 0.7926], ["O", 0.0048, 0.9961, 0.6258], ["O", 0.013, 0.9988, 0.9648], ["Sc", 0.7517, 0.1787, 0.89], ["O", 0.5868, 0.2165, 0.7352], ["O", 0.5116, 0.9971, 0.6285], ["Sc", 0.6128, 0.9578, 0.8328], ["O", 0.8854, 0.7675, 0.8508], ["O", 0.3379, 0.6789, 0.9645], ["O", 0.5668, 0.7228, 0.912], ["O", 0.1433, 0.5516, 0.6746], ["O", 0.825, 0.6565, 0.9638], ["O", 0.1436, 0.7662, 0.7169], ["Sc", 0.1454, 0.2887, 0.8839], ["Sc", 0.6836, 0.3899, 0.7059], ["O", 0.3973, 0.5191, 0.7978], ["O", 0.3281, 0.7363, 0.9095], ["O", 0.4651, 0.2784, 0.8576], ["O", 0.6173, 0.8265, 0.802], ["O", 0.3047, 0.9749, 0.8336], ["O", 0.364, 0.685, 0.6275], ["O", 0.5528, 0.5622, 0.8564], ["O", 0.2438, 0.0366, 0.6846], ["O", 0.7066, 0.8116, 0.6829], ["O", 0.8407, 0.162, 0.9642], ["Hf", 0.5579, 0.8526, 0.6592], ["O", 0.2686, 0.4399, 0.8544], ["Sc", 0.7209, 0.2158, 0.6542], ["Sc", 0.1789, 0.764, 0.7588], ["Sc", 0.1667, 0.9786, 0.9343], ["O", 0.3235, 0.1566, 0.6276], ["O", 0.7651, 0.4621, 0.8506], ["O", 0.4389, 0.7828, 0.8517], ["Sc", 0.2869, 0.4953, 0.6515], ["Hf", 0.2716, 0.6903, 0.702], ["O", 0.4816, 0.3544, 0.9149], ["Hf", 0.626, 0.4396, 0.8836], ["O", 0.4905, 0.501, 0.9654], ["O", 0.4336, 0.6579, 0.6841], ["O", 0.9914, 0.7034, 0.7769]]}, "definitions": "The barrier for holes is the channel's valence edge less the insulator's, and that for electrons is the insulator's conduction edge less the channel's. By our own rule, the glass's valence edge passes over one filled level for every 20 anions, which in oxides usually puts it 0.2 to 0.7 eV under the highest, and with nitrogen can put it further. Its conduction edge passes over up to as many empty levels that are spread over fewer than ten atoms.", "run_times": ["r²SCAN and HSE06 on the channel's crystal (8 atoms): 8 s on 16 vCPUs (Intel Xeon).", "melt, quench and vibrations of the glass with PET-MAD, 6 runs (104 atoms): 899 to 1,171 s each on 4 vCPUs (Intel Xeon).", "r²SCAN relaxation of the glass in the DFT code, 6 runs (104 atoms): 169 to 584 s each on 16 vCPUs (AMD EPYC, Intel Xeon).", "levels of the glass in the DFT code, once with HSE06 and twice with dielectric-dependent PBE0, 6 runs (104 atoms): 291 to 599 s each on 16 vCPUs (AMD EPYC, Intel Xeon).", "melt and quench of the insulator on the channel with PET-MAD, 10 runs (284 atoms): 806 to 1,730 s each on 16 vCPUs (AMD EPYC, Intel Xeon).", "r²SCAN relaxation of the stack in the DFT code, 10 runs (380 atoms): 198 to 506 s each on 16 vCPUs (AMD EPYC, Intel Xeon)."]}